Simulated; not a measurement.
{"formula": "TaSbO4", "space_group": "Pnna", "property": "core-level shift in X-ray photoemission", "of": {"line": "O 1s", "reference": "IrO₂, in space group 136"}, "method": {"name": "r²SCAN without spin–orbit coupling, with a core electron taken out of one atom in a supercell of 96 atoms, and the valence electrons relaxed (ΔSCF). Our own script subtracts the reference crystal's result", "program": "VASP 6.6.1, with our DFT code and pydefect 0.10.1 for a charged supercell's images", "known_error": "In our tests on 16 lines of oxides with a gap, 11 shifts were 0.4 to 1.5 eV above the measured ones, by 1.1 on average, and the others, which were Ti's and those of the narrow-gap Bi₂O₂Se, were up to 0.8 below them."}, "notes": ["The hole leaves the supercell charged. The screening part includes a correction of +0.35 eV for its periodic images, with the electrons' permittivity of 5.1 to 5.6 that our DFT code gives in r²SCAN.", "Counted from the valence band's top, as the known error's measurements of such crystals are too, a shift tells as much of that top as of the atom's charge. Counted from the Fermi level, as most spectra are, the line would lie higher by up to that top's real distance from the conduction band. The top is r²SCAN's, whose error differs between kinds of state, so a small shift between two crystals with unlike tops may be the functional's.", "The sites of O are numbered as the structure lists them, and a value without a site is the mean over its atoms.", "A positive shift is a higher binding energy than the reference's. The initial-state part is from the level's depth in the ground state, and the screening part is positive where the hole is screened less well than in the reference. Satellites, vibrations and surfaces are left out.", "The level's depth is from the crystal's own cell, and the screening part from two runs of the supercell with the same settings, with the hole and without. There the hole's atom is a species of its own, and the others may have softer PAW files.", "The reference was calculated at its measured structure.", "The remaining notes are on the crystal's structure and ground state.", "In a wide-gap oxide of Ti, V, Nb, Ta, Mo or W, the gap in r²SCAN is typically 0 to 15% below the measured edge of absorption, by our tests."], "structure": {"cell": {"a": 5.56, "b": 11.887, "c": 4.97}, "sites": [["Ta", "4d", 0.1236, 0.25, 0.25], ["Sb", "4c", 0.25, 0, 0.6958], ["O", "8e", 0.0808, 0.0948, 0.4165], ["O", "8e", 0.1513, 0.6991, 0.5075]], "relaxed_in": "r²SCAN", "starting_structure": "a calculated one from the Materials Project"}, "values": {"binding_energy_from_the_valence_band_top_eV": 528.54, "binding_energy_shift_eV": -1.46, "initial_state_part_eV": -2.75, "screening_part_eV": 1.3, "binding_energy_from_the_valence_band_top_by_site_eV": {"O1": 528.99, "O2": 528.1}, "binding_energy_shift_by_site_eV": {"O1": -1.01, "O2": -1.9}, "initial_state_part_by_site_eV": {"O1": -2.32, "O2": -3.18}, "screening_part_by_site_eV": {"O1": 1.31, "O2": 1.28}, "counted_from": "the valence band's top", "reference_counted_from": "the Fermi level"}, "ground_state": {"method": "r²SCAN", "program": "our DFT code", "energy_above_hull_meV_per_atom": 0, "magnetic_order": "none"}, "run_times": {"this_property": ["Our DFT code, r²SCAN DFPT permittivity and Born charges with their ground state (24 atoms, 24 k-points, further k-points of its own for the field's response): 19 s on 16 vCPUs (AMD EPYC).", "pydefect, image-charge correction: 1 s on 4 vCPUs (Intel Xeon).", "Its runs, timed or not, include those on its reference."]}}